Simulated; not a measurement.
{"formula": "MgSiAsP", "space_group": "I2_12_12_1", "property": "point defect", "of": {"defect": "Si on Mg's site"}, "method": {"name": "HSE06 supercell at one k-point, with the atoms held where r²SCAN left them after a search in PBEsol, and corrected for its size", "program": "VASP 6.6.1, with our DFT code for the band gap and the permittivities, and pydefect 0.10.1 for the correction"}, "notes": ["Charges from +2 to −2 were calculated, in a supercell of 48 atoms whose images lie 10.6 Å apart. There, at one mean-value k-point, away from Γ, VASP relaxed 19 defect structures with PBEsol, and then, with r²SCAN, the best at each charge that the defect held. A relaxation stops, often at its first step in the second functional, once it is predicted to gain under 4 meV more in the first or 8 meV in the second, and that gain is counted. One that runs out of steps may have up to 50 meV left. The size correction (after Kumagai and Oba) uses a static permittivity of 10.3 to 10.7 by axis.", "Only the nearest neighbours are listed, so longer bonds may be left out.", "The remaining notes are on the crystal's structure and ground state.", "The gap in r²SCAN is typically 20 to 30% too narrow, by our tests."], "structure": {"cell": {"a": 5.78, "b": 5.853, "c": 10.44}, "sites": [["Mg", "4c", 0, 0.25, 0.1172], ["Si", "4c", 0, 0.25, 0.621], ["As", "4a", 0.2838, 0, 0.25], ["P", "4b", 0.25, 0.5452, 0]], "relaxed_in": "r²SCAN", "starting_structure": "a calculated one, made by putting other elements into a structure from the Materials Project or the Crystallography Open Database and relaxing it with the learned potential PET-OMat"}, "values": {"host_band_gap_eV": 1.89, "stable_charges": [2, 1, 0], "transition_levels": [{"charges": "+2/+1", "above_valence_band_eV": 1.16, "below_conduction_band_eV": 0.73}, {"charges": "+1/0", "above_valence_band_eV": 1.4, "below_conduction_band_eV": 0.5}]}, "ground_state": {"method": "r²SCAN", "program": "our DFT code", "energy_above_hull_meV_per_atom": 5, "magnetic_order": "none"}, "notes_on_the_results": {"notes": ["VASP then ran HSE06 on five of the defect's structures and on the perfect cell, with the atoms held. Those are the states that were stable in r²SCAN or might become so, and the hybrid hasn't tested any other charge. The valence-band top is the perfect cell's highest level, moved by r²SCAN's step from its k-point to the true top, and the gap of 1.9 eV is HSE06's by our DFT code.", "As the Fermi level rises through the gap, the defect's charge goes from +2 to +1, then 0. (+2/+1) lies 1.16 eV above the valence-band top and 0.73 eV below the conduction-band bottom. (+1/0) lies 1.40 eV above the valence-band top and 0.50 eV below the conduction-band bottom. No negative state was found to be stable in the gap (though the crossing (0/−1) lies only 0.40 eV inside the conduction band).", "Counting from the valence-band top, the study from r²SCAN's energies, in the same gap, has (+2/+1) at 1.12 eV; (+1/0) at 1.44 eV.", "At a charge of +2, it has 2 P at 2.38 Å and 2 As at 2.44 Å, where Mg had 2 P at 2.56 Å and 2 As at 2.60 Å. At a charge of +1, with one unpaired electron and 64% of the atoms' spin on one Si and two P, it has 2 P at 2.40 Å and 2 As at 2.47 Å, where Mg had 2 P at 2.56 Å and 2 As at 2.60 Å. At a charge of 0, it has 2 P at 2.42 to 2.45 Å and 2 As at 2.53 to 2.56 Å, where Mg had 2 P at 2.56 Å and 2 As at 2.60 Å, and lies 0.3 Å off the site."], "on_the_method": {"known_error": "This sort of defect wasn't checked systematically, but donors' levels deeper than 0.1 eV were 0.3 eV from measured ones on average, and anion vacancies' 0.5 eV."}}, "run_times": {"this_property": ["Our DFT code, r²SCAN single point (8 atoms, 72 k-points): 10 s on 4 vCPUs (AMD EPYC).", "Our DFT code, HSE06 single point with band energies (8 atoms, 4×4×4 k-mesh, bands at 3 k-points): 42 s on 16 vCPUs (AMD EPYC).", "Our DFT code, r²SCAN single point with band energies (8 atoms, 5×5×5 k-mesh, bands at 4 k-points): 11 s on 4 vCPUs (AMD EPYC).", "Our DFT code, r²SCAN DFPT Γ-point phonons, permittivity and Born charges with their ground state (8 atoms, 96 k-points, further k-points of its own for the field's response): 31 s on 16 vCPUs (AMD EPYC).", "pydefect, finite-size charge corrections, 25 runs: 1 to 3 s each on 4 vCPUs, summing to 52 s.", "Its runs, timed or not, include those on the perfect crystal, and the semilocal search for the defect's structures."]}}